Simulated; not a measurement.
{"formula": "EuGa2As2O7", "space_group": "R32", "property": "relaxed structure and formation energy", "method": {"name": "r²SCAN", "program": "dft", "known_error": "On oxides and halides in our tests, it missed measured formation enthalpies by 0.07 eV per atom and volumes by 1% on average. Its competing phases and elements may have used any of our builds. Put on one zero, their energies agreed within 0.13 meV per atom in nine of ten, but about one magnetic run in fifty ended in another state."}, "notes": ["A learned potential took the relaxation's first steps, and DFT finished it. No distortion of lower symmetry was looked for, except any that an order of spins or orbitals brings, so the crystal may be unstable against one.", "The hull is built from a list of measured and predicted phases of these elements, in the same method. Most of those were relaxed by a learned potential and then loosely by DFT, which in a few left the potential's cell as it was.", "A label such as O1 counts that element's sites, in the structure's order.", "Our list of phases has no other structure of this formula, so none was compared.", "r²SCAN can make the volume of a compound of divalent Eu 5% too small.", "r²SCAN can choose the wrong magnetic order, or give one to a crystal that really has none."], "caution": "Some of these results are doubtful; see the notes after them.", "structure": {"cell": {"a": 5.255, "c": 24.206}, "sites": [["Eu", "3a", 0, 0, 0], ["Ga", "6c", 0, 0, 0.4271], ["As", "6c", 0, 0, 0.231], ["O", "3b", 0, 0, 0.5], ["O", "18f", 0.0212, 0.3989, 0.9356]], "relaxed_in": "r²SCAN", "before_relaxation": {"source": "a calculated one from the Alexandria database", "space_group": "R32", "cell": {"a": 5.317, "c": 24.581}, "sites": [["Eu", "3a", 0, 0, 0], ["Ga", "6c", 0, 0, 0.4274], ["As", "6c", 0, 0, 0.2311], ["O", "3b", 0, 0, 0.5], ["O", "18f", 0.0196, 0.3945, 0.9356]]}}, "values": {"formation_energy_eV_per_atom": -1.979, "energy_above_hull_meV_per_atom": 48, "cohesive_energy_eV_per_atom": 4.77, "band_gap_eV": 0.65, "gap_is_direct": false, "least_direct_gap_eV": 0.67, "density_g_per_cm3": 4.76, "volume_Å3_per_atom": 16.08, "magnetic_order": "ferromagnetic", "kind_of_order_is_decided_in_this_method": false, "net_moment_μB_per_formula_unit": 7.0, "dimensions_of_bonding": 3, "is_polar": false, "nearest_neighbours_Å": {"Ga–O": 1.77, "As–O": 1.79, "Eu–O": 2.57}, "neighbours": {"Eu": "6 O at 2.57 Å [EuO₆ trigonal prism]", "Ga": "4 O (1 at 1.77 and 3 at 1.86 Å) [GaO₄ tetrahedron, angles 106 to 112°]", "As": "3 O at 1.79 Å [AsO₃ trigonal pyramid]", "O1": "2 Ga at 1.77 Å (180° apart)", "O2": "1 As at 1.79 Å, 1 Ga at 1.86 Å (As–O–Ga 113°) and 1 Eu at 2.57 Å"}, "shortest_distances_of_other_pairs_Å": {"Ga–Ga": 3.53, "Eu–Ga": 3.79}, "lowest_mixture_of_other_formulas": [{"formula": "Eu2As2O7", "space_group": "P1", "share_of_atoms": 0.458, "formation_energy_eV_per_atom": -2.333, "structure_is_by_analogy": true}, {"formula": "Ga2O3", "space_group": "C2/m", "share_of_atoms": 0.417, "formation_energy_eV_per_atom": -2.087, "structure_is_from": "the Materials Project"}, {"formula": "As2O3", "space_group": "P2_1/c", "share_of_atoms": 0.069, "formation_energy_eV_per_atom": -1.265, "structure_is_from": "the Materials Project"}, {"formula": "As", "share_of_atoms": 0.056}], "energy_above_that_mixture_meV_per_atom": 48}, "notes_on_the_results": {"notes": ["The lowest orders that were compared lie within 1 meV per magnetic atom of each other, so in this method the crystal would order only below about 10 K, if at all, unless other pairs of spins couple more strongly.", "Through its 6 O, Eu shares corners with 6 Ga and 6 As. Through its 4 O, Ga shares corners with 3 Eu, 1 Ga (Ga–O–Ga 180°) and 3 As. Through its 3 O, As shares corners with 3 Eu and 3 Ga.", "The formation energy is relative to distorted bcc Eu (antiferromagnetic in r²SCAN), α-Ga, black As (not its usual form) and O₂ molecules.", "The magnetic order is undecided, since the lowest states are too close to rank with confidence.", "The band gap is indirect, from Γ to a point near k = (0.32, 0.35, 0.71). Both edges of the gap belong to the majority spin. The least direct gap within one spin lies at a point near k = (0.33, 0.35, 0.12). r²SCAN puts europium's filled 4f states too high, so the real gap may be much wider than r²SCAN's. Here k is in the reciprocal axes of the conventional cell."]}, "run_times": {"relaxation_and_ground_state": ["The learned potential PET-OMat, first guess at the structure, which DFT may not use (12 atoms): 8 s on 4 vCPUs (Intel Xeon).", "r²SCAN single point, 7 runs (spin-polarised): from 12 s (12 atoms, 64 k-points, light settings) to 30 s (12 atoms, 256 k-points) on 4 vCPUs (AMD EPYC), summing to 2.4 min.", "r²SCAN single point, 3 runs (24 atoms, spin-polarised): from 11 s (32 k-points, light settings) to 18 s (98 k-points) on 16 vCPUs (AMD EPYC), summing to 43 s.", "r²SCAN relaxation (12 atoms, 108 k-points, spin-polarised, 6 steps): 18 s on 16 vCPUs (AMD EPYC).", "r²SCAN single point with band energies, 3 runs (12 atoms, 196 k-points, spin-polarised): from 13 s (bands at 19 k-points) to 20 s (bands at 91 k-points) on 16 vCPUs (AMD EPYC), summing to 47 s.", "Together these used 39 vCPU-minutes."]}}